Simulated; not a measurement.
{"formula": "YCu11Si", "space_group": "C2/m", "property": "Bader charges", "method": {"name": "r²SCAN, with Bader's analysis of the density", "program": "our DFT code", "known_error": "In our tests on over 100 crystals, our DFT code's and VASP's mean charges of an element differed by 0.01 e in the median, and by about 0.3 e at most, in perchlorates, where our DFT code's match a calculation with all the electrons."}, "notes": ["Sites are numbered by element in the order of the structure's list, and are given only where an element's atoms differ by 0.05 e or more.", "A Bader charge is not an oxidation state: in a salt it's usually smaller, and in an alloy it also counts how the atoms share the space.", "Our own script averages the atoms' charges, and gives any maximum of the density on a bond between two like atoms of a non-metal or metalloid to those atoms.", "Electrons between the atoms, as in an electride, count as an atom's unless the density has a maximum there."], "values": {"mean_charges_e": {"Y": 1.78, "Cu": -0.16, "Si": -0.07}, "charges_of_unlike_sites_e": {"Cu1": -0.22, "Cu2": -0.19, "Cu3": -0.23, "Cu4": -0.05}, "mean_basin_volumes_Å3": {"Y": 14.4, "Cu": 12.7, "Si": 13.7}}, "structure": {"cell": {"a": 4.724, "b": 11.871, "c": 6.387, "beta": 110.74}, "sites": [["Y", "2a", 0, 0, 0], ["Cu", "2c", 0, 0, 0.5], ["Cu", "4e", 0.25, 0.25, 0], ["Cu", "8j", 0.1058, 0.3882, 0.2247], ["Cu", "8j", 0.1729, 0.178, 0.3552], ["Si", "2d", 0, 0.5, 0.5]], "relaxed_in": "r²SCAN", "starting_structure": "a calculated one from the Alexandria database"}, "ground_state": {"method": "r²SCAN", "program": "our DFT code", "energy_above_hull_meV_per_atom": 28, "magnetic_order": "none"}, "run_times": {"this_property": ["Our DFT code, r²SCAN single point with Bader charges (13 atoms, 640 k-points): 42 s on 16 vCPUs (AMD EPYC)."]}}